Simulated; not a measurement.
{"formula": "Ti5Si2P2", "space_group": "Cmce", "property": "surface energy and work function", "of": {"face": "(1 1 0)", "terminations": ["TiP, with TiP at 0.60 Å beneath it as cut", "Si, with Ti at 0.60 Å beneath it as cut"]}, "method": {"name": "r²SCAN on a slab", "program": "dft", "known_error": "In our r²SCAN tests, work functions were 0.2 eV too low on average and up to 0.7 (37 faces of 16 crystals), and five elements' mean surface energies within 21% of measurement; compounds' are untested."}, "notes": ["The surface stress is rough: in our test on one face of a metal, it went from 0.8 to 1.9 N/m with the mesh and the thickness.", "The slab's two sides differ, so its energy and stress are their means, and any pair of numbers is in the order of the terminations.", "The slab is bare and stoichiometric. A learned potential (PET-OMat) chose its cut and starting positions, from which r²SCAN relaxed it, with its middle held. A reconstruction may have been missed, and no other thickness was tried."], "values": {"mean_surface_energy_J_per_m2": 2.2, "work_function_eV": [4.03, 3.95], "mean_tensile_surface_stress_averaged_over_directions_N_per_m": 0.7, "outer_atoms_move_out_from_slab_middle_A": [{"Ti": -0.22, "P": -0.02}, {"Si": 0.04}]}, "structure": {"cell": {"a": 12.469, "b": 6.605, "c": 6.531}, "sites": [["Ti", "4a", 0, 0, 0], ["Ti", "16g", 0.1393, 0.165, 0.3359], ["Si", "8f", 0, 0.1291, 0.6277], ["P", "8d", 0.201, 0, 0]], "relaxed_in": "r²SCAN", "starting_structure": "a guess, made by putting other elements into another crystal's structure, and relaxing or resizing it with learned potentials", "slab": {"atoms": 36, "thickness_A": 11.7, "surface_cell": {"a": 6.53, "b": 7.06, "gamma": 90.0}}}, "ground_state": {"method": "r²SCAN", "program": "dft", "energy_above_hull_meV_per_atom": 0, "magnetic_order": "none"}, "notes_on_the_results": {"notes": ["The cut breaks 28.2 Ti–Ti (2.98 to 3.49 Å), 15.2 Ti–Si (2.59 to 2.62 Å) and 13.0 Ti–P (2.51 to 2.58 Å) bonds per nm², for the two new faces together.", "Another cut of this face gives 2.17 J/m², as the mean of its two sides.", "Another cut of this face gives 2.26 J/m²."]}, "run_times": {"this_property": ["The learned potential PET-OMat, first guess at the structure, which DFT may not use (18 atoms): 12 s on 4 vCPUs (AMD EPYC).", "The learned potential PET-OMat, screening and relaxations of candidate slabs, 3 runs (at most 112 atoms): from 62 s (1 face) to 8.5 min (14 faces) on 16 vCPUs (AMD EPYC), summing to 11 min.", "r²SCAN relaxation in a fixed cell, 5 runs (cell with vacuum): from 45 s (36 atoms, 36 k-points, 5 steps) to 4.5 min (72 atoms, 18 k-points, 7 steps) on 16 vCPUs (Intel Xeon), summing to 10 min.", "r²SCAN single point, 10 runs: from 35 s (18 atoms, 810 k-points) to 4.9 min (72 atoms, 40 k-points, cell with vacuum) on 16 vCPUs (Intel Xeon), summing to 15 min.", "Together these used 9.8 vCPU-hours.", "These runs were for 5 cuts of its faces together."]}}